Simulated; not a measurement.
{"material": "amorphous SiO₂/largely crystalline HfO₂ with an oxide layer of 50% Ce and 50% Dy", "family": "dipole layers between amorphous silica and largely crystalline hafnia", "design": {"dopant": "Ce", "codopant": "Dy", "share": 50}, "added_cations_1e14_per_cm2": {"Ce": 3.63, "Dy": 3.63}, "method": "Learned potentials made this structure. NEP89 quenched the two films, and PET-MAD relaxed them, and then, with every mass set to 25 u, melted the middle of the stack at 5000 K, held it at 3200 K for 4.5 ps, cooled it to 1400 K in 9 ps and then to 100 K, and relaxed it. r²SCAN in our DFT code at 500 eV (PAW, Γ point, dipole correction) then relaxed it for up to 12 steps, towards 0.12 eV/Å. Atoms tagged 0 stayed where the potentials put them, and those tagged 2 moved as one body. The undoped stacks' and crystalline oxides' values were calculated beforehand in our DFT code, with the same PAW files. A threshold shift is the vacuum step of a blank, which is the same stack with a layer of HfO₂, less this stack's. The learned potential is poor for open 4f shells, so it melted Y in place of Dy, and only the DFT relaxation tells the two apart. There Dy is trivalent, with its 4f electrons held in the core, so their levels are left out of the gap.", "check_against_measurements": "This method missed its check: for six elements, differences between mean shifts were 0.32 V off, where 0.25 was allowed and predicting no change gives 0.44. That supports a large change's direction, and not its size. The other quantities are unchecked. No measured shift was compared for Ce. Measured with Dy alone, in other stacks: about −0.25 V from a 1 nm cap, of which an unknown share reached the interface (Van Elshocht et al., Journal of Vacuum Science and Technology B 27, 209, 2009).", "limits": "There is no silicon channel, gate metal or fixed charge, and the layer was put at the interface by hand. The potentials have no explicit long-range electrostatics. PET-MAD's energies favour large dipoles more than r²SCAN's do, so it probably exaggerates differences between layers. The slab's free faces can set its gap. The melt's height is fixed by an assumed volume for each oxide, which the added thickness mostly repeats.", "note": "This is one small glass. Its step scatters from glass to glass by 0.6 to 1.2 V, depending on the layer, so only the mean of many is a prediction. A state's shares are as our DFT code divides it among the atoms, and another division would give other shares.", "caution": "Some of these results are doubtful; see the notes after them.", "zero_of_the_shifts": "The blank only adds HfO₂ to HfO₂, which should shift nothing, yet its vacuum step lies 0.26 ± 0.05 V from that of the stack with no layer, for an unknown cause. So the zero of these shifts is unsure by about that much, and those from the blank were mostly more negative than the measured ones.", "threshold_shift_of_all_cells_V": {"mean": -0.493, "standard_error": 0.064, "cells": 121, "mean_from_the_stack_with_no_layer": -0.224}, "r2SCAN": {"vacuum_step_hafnia_less_silica_eV": -1.762, "slab_gap_eV": 1.711, "highest_filled_state_shares": {"Si": 0.0, "O": 0.92, "Hf": 0.01, "Dy": 0.02, "Ce": 0.05}, "lowest_empty_state_shares": {"Si": 0.0, "O": 0.04, "Hf": 0.0, "Dy": 0.0, "Ce": 0.96}, "threshold_shift_V": -0.543, "largest_force_left_eV_per_angstrom": 0.065, "dopants": {"Ce": {"effective_coordination_number": 5.08, "oxygen_bond_angstrom": 2.239, "share_of_its_oxygens_on_Si": 0.28, "share_of_its_oxygens_on_Hf": 0.39}, "Dy": {"effective_coordination_number": 5.25, "oxygen_bond_angstrom": 2.258, "share_of_its_oxygens_on_Si": 0.47, "share_of_its_oxygens_on_Hf": 0.29}}, "Si_O_Si_bridges": 42, "oxygens_on_one_Si": 12, "O_O_bonds": 0}, "structure_from_the_learned_potentials": {"cell_angstrom": [10.5, 10.5, 29.0], "elements": "Si O Si Si Si O O Si O O Si O O O O O Si O Si O O O O Si O Si Si O O O O Si O O O Si Si Si O O O Si Si Si Si O Si O O O O O O Si O O Si O O O O O O O O O Si O O Si O O Hf Hf O O O O Hf O Hf O O O O O O O Hf O O O O Hf Hf O O O Hf Hf O O Hf Hf O O O Hf O O O O O O O Hf Hf O Hf O O O O O O O O Hf O Hf O Hf Hf O O Hf O Hf O Hf O Hf Hf O O Dy O O Ce Dy O O O O O O Ce O O Ce O Dy O O Dy Ce", "tags": "0001010000011000011101010110001101000011101101101010110000110100111010112122212111221112112122221221222122112211222122111122111212112112212211111111111111111111111111", "positions_angstrom": [[4.517, 4.554, 6.014], [3.075, 4.313, 6.707], [4.161, 9.939, 6.031], [7.524, 7.89, 12.244], [8.043, 7.101, 6.096], [4.295, 0.499, 10.054], [4.951, 3.144, 5.357], [3.866, 0.668, 8.512], [1.1, 3.578, 8.374], [8.564, 9.489, 8.462], [5.426, 1.963, 6.374], [8.488, 0.221, 10.922], [0.253, 2.577, 12.466], [9.339, 2.092, 8.102], [1.422, 2.11, 6.266], [8.844, 5.83, 5.5], [1.598, 0.598, 6.847], [2.194, 10.051, 14.858], [3.945, 9.927, 11.232], [8.286, 8.088, 10.799], [9.036, 8.365, 6.158], [3.831, 5.974, 11.384], [6.899, 2.22, 6.94], [10.493, 3.95, 11.689], [2.257, 0.732, 8.325], [5.054, 6.897, 10.874], [8.955, 9.39, 10.063], [7.51, 6.721, 7.594], [4.508, 1.939, 7.728], [8.569, 0.456, 6.205], [1.599, 7.278, 11.139], [1.077, 8.766, 11.433], [5.689, 4.797, 7.12], [2.234, 6.252, 13.552], [2.621, 10.382, 5.811], [6.006, 6.187, 7.893], [9.541, 4.578, 6.215], [8.461, 1.982, 6.721], [6.113, 0.25, 14.801], [5.637, 6.289, 9.475], [0.058, 9.242, 10.254], [9.264, 9.726, 6.995], [2.286, 6.033, 11.943], [5.747, 9.54, 15.828], [1.624, 3.633, 6.821], [5.482, 4.643, 14.612], [7.823, 0.323, 12.417], [5.227, 0.574, 5.559], [6.631, 1.454, 12.56], [0.638, 4.596, 5.956], [1.463, 4.695, 11.522], [5.017, 7.252, 7.172], [8.845, 0.596, 13.628], [5.398, 0.992, 13.532], [9.304, 4.631, 7.849], [4.519, 5.859, 5.023], [5.155, 7.275, 5.545], [0.322, 10.137, 7.04], [7.039, 9.394, 12.605], [2.334, 9.823, 11.33], [6.736, 7.377, 5.162], [5.379, 8.211, 15.009], [4.384, 8.617, 5.124], [4.37, 9.854, 7.67], [6.292, 6.818, 11.964], [9.756, 3.65, 10.278], [5.185, 3.276, 15.479], [8.979, 3.137, 5.699], [4.394, 0.081, 12.655], [10.008, 3.449, 8.734], [4.6, 8.477, 10.861], [9.571, 4.886, 12.63], [3.666, 2.825, 22.457], [1.942, 6.307, 19.877], [8.909, 1.414, 21.972], [3.668, 1.453, 23.932], [1.919, 3.943, 22.155], [1.91, 10.209, 18.093], [0.167, 2.828, 22.453], [8.758, 2.324, 18.107], [5.373, 1.217, 19.956], [1.882, 2.452, 14.462], [5.414, 1.414, 21.971], [3.664, 6.713, 23.902], [4.705, 2.222, 14.303], [7.127, 5.222, 19.986], [7.203, 7.771, 20.286], [1.921, 9.2, 22.143], [5.438, 6.41, 19.831], [3.899, 3.486, 16.478], [7.166, 4.274, 23.976], [0.572, 3.468, 16.561], [3.663, 4.271, 23.977], [0.169, 8.083, 22.423], [5.414, 5.421, 23.541], [8.915, 3.94, 22.161], [8.892, 3.562, 14.838], [3.672, 9.509, 23.961], [8.919, 0.158, 23.549], [0.184, 9.005, 18.523], [5.414, 3.941, 22.165], [0.168, 4.273, 23.97], [7.169, 8.08, 22.428], [3.691, 3.775, 18.592], [0.166, 6.713, 23.895], [5.412, 6.668, 21.949], [3.623, 2.507, 20.358], [8.932, 6.307, 19.824], [5.424, 9.198, 22.146], [1.918, 6.673, 21.945], [0.247, 0.01, 20.032], [3.829, 10.45, 19.709], [7.164, 1.455, 23.933], [0.17, 9.511, 23.961], [0.168, 1.454, 23.922], [8.952, 1.149, 19.783], [3.67, 8.081, 22.425], [7.164, 6.713, 23.904], [7.156, 3.722, 18.504], [3.723, 7.783, 20.197], [7.267, 2.55, 20.276], [8.258, 7.256, 13.525], [8.91, 6.669, 21.946], [7.173, 9.51, 23.967], [5.415, 5.078, 18.12], [8.936, 4.848, 18.287], [0.022, 7.805, 20.274], [1.918, 5.421, 23.534], [0.038, 6.295, 15.258], [7.164, 2.827, 22.458], [0.089, 2.527, 20.181], [7.326, 8.938, 18.575], [8.916, 5.421, 23.536], [5.396, 2.52, 18.517], [3.359, 7.484, 16.577], [5.421, 0.159, 23.55], [1.922, 1.417, 21.97], [0.189, 3.808, 18.523], [8.919, 9.198, 22.144], [1.922, 0.159, 23.547], [6.974, 0.017, 19.772], [2.006, 1.007, 19.845], [3.552, 8.808, 18.288], [3.762, 5.232, 20.076], [7.279, 6.132, 15.861], [7.657, 5.065, 13.891], [1.957, 4.896, 18.373], [0.026, 0.962, 15.678], [5.175, 6.37, 16.128], [0.594, 0.704, 13.491], [8.864, 7.608, 18.203], [5.524, 7.8, 18.267], [2.06, 2.354, 18.375], [8.972, 10.172, 18.344], [6.577, 2.933, 16.288], [1.81, 7.708, 18.493], [1.676, 8.016, 15.031], [4.693, 10.015, 16.974], [7.229, 9.263, 16.518], [2.02, 1.445, 16.225], [0.508, 8.971, 12.929], [8.485, 1.676, 15.761], [0.157, 8.691, 16.444], [0.171, 5.258, 20.084], [8.838, 7.64, 15.742], [0.503, 4.283, 14.606]]}, "structure_after_r2SCAN": {"cell_angstrom": [10.5, 10.5, 29.0], "elements": "Si O Si Si Si O O Si O O Si O O O O O Si O Si O O O O Si O Si Si O O O O Si O O O Si Si Si O O O Si Si Si Si O Si O O O O O O Si O O Si O O O O O O O O O Si O O Si O O Hf Hf O O O O Hf O Hf O O O O O O O Hf O O O O Hf Hf O O O Hf Hf O O Hf Hf O O O Hf O O O O O O O Hf Hf O Hf O O O O O O O O Hf O Hf O Hf Hf O O Hf O Hf O Hf O Hf Hf O O Dy O O Ce Dy O O O O O O Ce O O Ce O Dy O O Dy Ce", "tags": "0001010000011000011101010110001101000011101101101010110000110100111010112122212111221112112122221221222122112211222122111122111212112112212211111111111111111111111111", "positions_angstrom": [[4.517, 4.554, 6.014], [3.075, 4.313, 6.707], [4.161, 9.939, 6.031], [7.568, 7.778, 12.159], [8.043, 7.101, 6.096], [4.292, 0.458, 10.047], [4.951, 3.144, 5.357], [3.866, 0.668, 8.512], [1.1, 3.578, 8.374], [8.564, 9.489, 8.462], [5.426, 1.963, 6.374], [8.634, 0.106, 10.891], [0.238, 2.444, 12.34], [9.339, 2.092, 8.102], [1.422, 2.11, 6.266], [8.844, 5.83, 5.5], [1.598, 0.598, 6.847], [2.279, 9.946, 14.678], [3.965, 9.84, 11.182], [8.321, 7.973, 10.715], [9.036, 8.365, 6.158], [3.882, 5.859, 11.348], [6.899, 2.22, 6.94], [10.534, 3.853, 11.633], [2.257, 0.732, 8.325], [5.074, 6.823, 10.853], [9.021, 9.274, 10.015], [7.51, 6.721, 7.594], [4.508, 1.939, 7.728], [8.569, 0.456, 6.205], [1.651, 7.134, 11.102], [1.115, 8.622, 11.366], [5.689, 4.797, 7.12], [2.308, 6.083, 13.497], [2.621, 10.382, 5.811], [6.006, 6.187, 7.893], [9.541, 4.578, 6.215], [8.461, 1.982, 6.721], [6.217, 0.225, 14.677], [5.654, 6.23, 9.462], [0.121, 9.058, 10.154], [9.264, 9.726, 6.995], [2.342, 5.887, 11.889], [5.851, 9.475, 15.653], [1.624, 3.633, 6.821], [5.56, 4.592, 14.432], [7.904, 0.2, 12.343], [5.227, 0.574, 5.559], [6.728, 1.347, 12.409], [0.638, 4.596, 5.956], [1.532, 4.541, 11.474], [5.017, 7.252, 7.172], [8.907, 0.448, 13.568], [5.492, 0.919, 13.386], [9.304, 4.631, 7.849], [4.519, 5.859, 5.023], [5.155, 7.275, 5.545], [0.322, 10.137, 7.04], [7.102, 9.287, 12.522], [2.356, 9.705, 11.318], [6.736, 7.377, 5.162], [5.52, 8.146, 14.816], [4.384, 8.617, 5.124], [4.37, 9.854, 7.67], [6.313, 6.744, 11.92], [9.715, 3.666, 10.26], [5.266, 3.213, 15.278], [8.979, 3.137, 5.699], [4.473, -0.034, 12.59], [10.008, 3.449, 8.734], [4.609, 8.394, 10.803], [9.688, 4.825, 12.603], [3.77, 2.646, 22.238], [2.046, 6.183, 19.652], [9.013, 1.236, 21.753], [3.772, 1.274, 23.712], [2.023, 3.764, 21.936], [2.018, 10.083, 17.89], [0.271, 2.65, 22.233], [8.826, 2.181, 17.893], [5.483, 1.09, 19.735], [1.992, 2.323, 14.256], [5.519, 1.236, 21.752], [3.768, 6.534, 23.683], [4.792, 2.173, 14.097], [7.22, 5.076, 19.753], [7.309, 7.608, 20.075], [2.025, 9.021, 21.924], [5.537, 6.271, 19.61], [3.98, 3.375, 16.276], [7.271, 4.095, 23.757], [0.724, 3.357, 16.396], [3.767, 4.092, 23.758], [0.274, 7.904, 22.204], [5.519, 5.242, 23.322], [9.019, 3.761, 21.941], [9.028, 3.43, 14.735], [3.776, 9.33, 23.742], [9.023, -0.02, 23.33], [0.289, 8.882, 18.332], [5.518, 3.762, 21.946], [0.273, 4.095, 23.751], [7.273, 7.901, 22.208], [3.794, 3.65, 18.397], [0.27, 6.534, 23.676], [5.516, 6.489, 21.73], [3.74, 2.361, 20.145], [9.039, 6.153, 19.602], [5.528, 9.019, 21.927], [2.023, 6.494, 21.726], [0.356, -0.13, 19.829], [3.942, 10.316, 19.501], [7.268, 1.276, 23.714], [0.275, 9.332, 23.742], [0.272, 1.275, 23.703], [9.044, 1.013, 19.574], [3.775, 7.902, 22.206], [7.268, 6.535, 23.685], [7.254, 3.599, 18.275], [3.816, 7.638, 19.978], [7.359, 2.404, 20.058], [8.336, 7.129, 13.406], [9.015, 6.491, 21.727], [7.277, 9.331, 23.748], [5.487, 4.974, 17.903], [9.051, 4.703, 18.086], [0.134, 7.644, 20.057], [2.022, 5.242, 23.315], [0.101, 6.217, 15.131], [7.268, 2.648, 22.239], [0.184, 2.377, 19.971], [7.437, 8.799, 18.393], [9.02, 5.242, 23.317], [5.498, 2.394, 18.291], [3.465, 7.417, 16.353], [5.526, -0.02, 23.331], [2.026, 1.238, 21.751], [0.316, 3.676, 18.334], [9.023, 9.019, 21.925], [2.026, -0.02, 23.328], [7.067, -0.128, 19.574], [2.112, 0.866, 19.633], [3.647, 8.7, 18.09], [3.868, 5.092, 19.882], [7.393, 6.016, 15.747], [7.78, 4.927, 13.839], [2.077, 4.786, 18.159], [0.139, 0.892, 15.518], [5.275, 6.306, 15.932], [0.651, 0.587, 13.369], [8.971, 7.476, 17.997], [5.621, 7.696, 18.058], [2.169, 2.23, 18.187], [9.073, 10.035, 18.164], [6.668, 2.884, 16.067], [1.909, 7.581, 18.258], [1.73, 7.909, 14.89], [4.765, 9.927, 16.774], [7.322, 9.203, 16.357], [2.183, 1.324, 16.02], [0.506, 8.823, 12.847], [8.577, 1.542, 15.617], [0.216, 8.639, 16.252], [0.287, 5.114, 19.874], [8.912, 7.572, 15.554], [0.639, 4.188, 14.478]]}, "notes_on_the_results": {"known_limit": "Where our DFT code holds a lanthanide's 4f shell in the core, it uses pslibrary's PAW files with an added f projector. That projector was set by agreement with VASP, so a repeat in VASP isn't wholly independent. "}, "run_times": ["melt and quench of 2 cells with the learned potential PET-MAD, 64 runs (166 atoms): 2,069 to 6,482 s each on 4 vCPUs (AMD EPYC, Intel Xeon).", "r²SCAN relaxation in our DFT code, 128 runs (166 atoms): 449 to 12,205 s each on 16 vCPUs (AMD EPYC, Intel Xeon).", "HSE06 single point in our DFT code, 3 runs (166 atoms): 586 to 864 s each on 16 vCPUs (AMD EPYC, Intel Xeon)."]}